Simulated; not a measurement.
{"formula": "Y6MnSn2", "space_group": "P-62m", "property": "magnetic moments under pressure", "method": {"name": "r²SCAN, from cells of slightly less and more volume with the shape and atoms relaxed, at 0 K", "program": "dft", "known_error": "In our tests of r²SCAN on three strongly magnetic metals, the net moment's fall with pressure was within 12% of the measured one in two of them, but three times too small in YFe₂, and in 29 crystals whose d ln m/d ln V was 1 or more, another meta-GGA found no magnetic order in half, and typically differed by a factor of two in the rest."}, "notes": ["The values leave out spin–orbit coupling.", "The remaining notes are on the crystal's structure and ground state.", "r²SCAN can give a metal moments that are too large, or that the real one lacks, and can choose the wrong order."], "structure": {"cell": {"a": 8.294, "c": 4.327}, "sites": [["Y", "3f", 0.407, 0, 0], ["Y", "3g", 0.7523, 0, 0.5], ["Mn", "1a", 0, 0, 0], ["Sn", "2d", "1/3", "2/3", 0.5]], "relaxed_in": "r²SCAN", "starting_structure": "a calculated one from the Alexandria database"}, "values": {"log_moment_slope_with_log_volume": 0.29, "hydrostatic_bulk_modulus_GPa": 55.4}, "ground_state": {"method": "r²SCAN", "program": "dft", "energy_above_hull_meV_per_atom": 15, "magnetic_order": "ferrimagnetic"}, "notes_on_the_results": {"notes": ["With 2% less and more volume (steps of 0.02 in ln V), and the shape and atoms relaxed, in the same magnetic order, the pressure changes by +1.14 and −1.07 GPa, which is a bulk modulus of 55.4 GPa. Each 1% of volume changes a by 0.24% and c by 0.52%.", "The integral of the spin density's size, which is 0.97 μB per atom, changes by −0.54% when squeezed and by +0.60% when stretched, so d ln m/d ln V is 0.29. The net moment changes by −0.090 and +0.070 μB per formula unit."]}, "run_times": {"this_property": ["r²SCAN relaxation in a fixed cell, 7 runs (9 atoms, 432 k-points, spin-polarised): from 24 s to 35 s (both of those: 2 steps) on 16 vCPUs (AMD EPYC), summing to 3.4 min."]}}